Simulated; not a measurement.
{"formula": "HoNiIn", "space_group": "P-62m", "property": "relaxed structure and formation energy", "method": {"name": "r²SCAN", "program": "our DFT code", "known_error": "On compounds of trivalent lanthanides with 4f in the core in our tests, it missed measured volumes by 1.5% and five formation enthalpies by 0.1 eV per atom on average. Its competing phases and elements may have used one too. Put on one zero, their energies agreed within 0.13 meV per atom in nine of ten, but about one magnetic run in fifty ended in another state."}, "notes": ["A learned potential took the relaxation's first steps, and DFT finished it. No distortion of lower symmetry was looked for, except any that an order of spins or orbitals brings, so the crystal may be unstable against one.", "The hull is built from a list of measured and predicted phases of these elements, in the same method. Most of those were relaxed by a learned potential and then loosely by DFT, which in a few left the potential's cell as it was.", "The states at the Fermi level are averaged over about 0.1 eV.", "A label such as Ni1 counts that element's sites, in the structure's order.", "Ho is calculated as trivalent, with its 4f electrons held in the core, so their moment and levels are left out. Its PAW file is pslibrary's, regenerated with an added f projector that was set by agreement with VASP.", "Holding 4f in the core leaves false steps in formation energy from one lanthanide to the next. The energy above the hull mostly cancels these steps. A frozen 4f shell overstates the lanthanides' contraction. In our r²SCAN tests against measured cells, insulators' volumes were typically 2% too large with Pr or Nd and 1 to 2% too small with Dy to Tm, against 0.5% too large with Y, La or Lu."], "caution": "Some of these results are doubtful; see the notes after them.", "values": {"formation_energy_eV_per_atom": -0.568, "energy_above_hull_meV_per_atom": 5, "band_gap_eV": 0.0, "states_at_fermi_level_per_eV_per_atom": 0.87, "unenhanced_sommerfeld_coefficient_mJ_per_K2_per_mol_of_atoms": 2.05, "density_g_per_cm3": 9.56, "volume_Å3_per_atom": 19.59, "magnetic_order_without_4f_moments": "none", "dimensions_of_bonding": 3, "is_polar": false, "nearest_neighbours_Å": {"Ni–In": 2.65, "Ho–Ni": 2.91}, "neighbours": {"Ho": "5 Ni (4 at 2.91 and 1 at 3.04 Å), 6 In (2 at 3.10 and 4 at 3.24 Å) and 2 Ho at 3.73 Å", "Ni1": "6 In at 2.65 Å and 3 Ho at 3.04 Å", "Ni2": "3 In at 2.80 Å and 6 Ho at 2.91 Å", "In": "4 Ni (2 at 2.65 and 2 at 2.80 Å), 6 Ho (2 at 3.10 and 4 at 3.24 Å) and 2 In at 3.26 Å"}, "shortest_distances_of_other_pairs_Å": {"Ni–Ni": 3.73}, "lowest_mixture_of_other_formulas": [{"formula": "Ho3Ni2In4", "space_group": "P-6", "share_of_atoms": 0.5, "formation_energy_eV_per_atom": -0.604, "structure_is_by_analogy": true}, {"formula": "Ho2Ni2In", "space_group": "Cmmm", "share_of_atoms": 0.278, "formation_energy_eV_per_atom": -0.579, "structure_is_from": "the Materials Project"}, {"formula": "HoNi2In", "space_group": "Pmma", "share_of_atoms": 0.222, "formation_energy_eV_per_atom": -0.496, "structure_is_by_analogy": true}], "energy_above_that_mixture_meV_per_atom": 5}, "structure": {"cell": {"a": 7.39, "c": 3.729}, "sites": [["Ho", "3f", 0.4109, 0, 0], ["Ni", "1a", 0, 0, 0], ["Ni", "2d", "1/3", "2/3", 0.5], ["In", "3g", 0.7454, 0, 0.5]], "relaxed_in": "r²SCAN", "before_relaxation": {"source": "a calculated one from the Materials Project", "space_group": "P-62m", "cell": {"a": 7.393, "c": 3.735}, "sites": [["Ho", "3f", 0.4114, 0, 0], ["Ni", "1a", 0, 0, 0], ["Ni", "2d", "1/3", "2/3", 0.5], ["In", "3g", 0.7455, 0, 0.5]]}}, "notes_on_the_results": {"notes": ["The formation energy is relative to hcp Ho (taken without spin, though weak 5d moments would lower it by about 20 meV per atom), ferromagnetic fcc Ni and tetragonal In.", "Learned potentials relaxed some other structures of this formula and put them higher, and DFT didn't calculate them, so one may still be lower. The nearest is in space group Pnma, and is estimated to lie about 10 meV per atom higher.", "The relaxed crystal is itself among the listed phases, one from the Materials Project, and the Materials Project or the COD lists a sample in its space group.", "No lower state came from starting with parallel spins."]}, "run_times": {"relaxation_and_ground_state": ["The learned potential PET-OMat, first guess at the structure, which DFT may not use (9 atoms): 12 s on 4 vCPUs (AMD EPYC).", "Our DFT code, r²SCAN single point, 5 runs (9 atoms): from 10 s (225 k-points, light settings) to 25 s (637 k-points) on 4 vCPUs (AMD EPYC), summing to 90 s.", "Our DFT code, r²SCAN relaxation (9 atoms, 250 k-points, 7 steps): 35 s on 4 vCPUs (AMD EPYC).", "Our DFT code, r²SCAN relaxation (9 atoms, 637 k-points, 6 steps): 21 s on 16 vCPUs (AMD EPYC).", "Our DFT code, r²SCAN single point with band energies (9 atoms, 297 k-points, bands at 132 k-points): 14 s on 16 vCPUs (AMD EPYC).", "Together these used 18 vCPU-minutes."]}}